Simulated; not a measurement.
{"material": "amorphous HfO₂ on monolayer MoSe₂", "family": "amorphous insulators on monolayer channels", "design": {"channel": "MoSe2", "host": "Hf", "guest": null, "share": 0.3, "nitrogen": 0}, "what": "one periodic stack of amorphous HfO₂ and monolayer MoSe₂, with two interfaces", "formula": "Hf39Mo12H8O82Se24", "method": "A stack is periodic, with one perfect trigonal prismatic sheet of 12 formula units between the two faces of a film of the insulator. The film was melted and quenched alone by the learned potential PET-MAD, with every mass set to 25 u, and four hydrogens on each face, which extra anions balance (two H₂O in an oxide). Restraints kept it within 21 Å, the anions apart, and each hydrogen on an anion near its face. That potential, with D3's dispersion, laid the sheet on the film and set the stack's height. Then r²SCAN+rVV10 relaxed its atoms for up to about eight steps at Γ, and r²SCAN at one other k-point lined up the sheet and the film's middle by the potentials at their atoms. The insulator's edges are medians over 6 cells of the glass alone, which PET-MAD quenched and r²SCAN relaxed. They are from PBE0 with 1/ε∞ of exact exchange, in one snapshot of PET-MAD's zero-point and 300 K vibrations. The sheet is cut from the 2H crystal, as r²SCAN+rVV10 relaxes that. Its edges are the free sheet's in HSE06, each moved as spin–orbit coupling moves r²SCAN's. The code is our DFT code, but for the crystal, the spin–orbit shifts and the glass's ε∞, which are VASP's.", "check_against_measurements": {"summary": "This method failed its check, against 20 barriers for holes by photoemission on MoS₂ and WS₂ of one or more layers. A change of insulator was 1.31 eV off (root mean square), where 0.5 was allowed and predicting no change gives 1.28. The values were 1.0 eV off, and the worst, one each of TiO₂ and ZnO, 2.5 eV. Three changes of channel on silica were 0.95 eV off, against 0.57. Six conduction edges by internal photoemission were from 0.4 eV too low to 1.4 eV too high. These figures are from before hydrogen was tethered to the anions in the melt. The channel's gap, which the barrier for electrons subtracts, is unchecked, as are the density, the permittivity and the bonds.", "properties": {}}, "caveats": ["The barriers rest on the dipoles of the film's faces, which the potential and the assumed amount of hydrogen set, and the standard errors leave that out. The potential feels no long-range field, and nothing keeps a film unpolarised. So a stack's barriers are for the film's middle, between faces whose own can differ by 2 eV. An insulator that is grown on a sheet may meet it quite differently, and its screening of the sheet's gap isn't included.", "A stack has a gap if r²SCAN gives it over 0.3 eV at its one k-point. The others are averaged in, and the mean is unsound if they are the majority.", "By our own rule, a cell is partly crystallised if its cations' strongest Bragg peak is over half a perfect crystal's. Glassy ones have 0.15 to 0.4 of it, and some lie between.", "The hybrid's gaps of these glasses can miss those of real films by about 2 eV either way. Silica's is 9.9 eV against a measured 8.9 (Afanas'ev and Stesmans, 2000).", "The quick quench leaves defects in some films, such as molecules of water, or silicon with under four anions."], "this_stack": {"electron_barrier_ev": 1.997, "hole_barrier_ev": 2.436, "r2scan_gap_at_one_k_point_ev": 1.998}, "mean_of_all_stacks": {"electron_barrier_ev": 1.911, "hole_barrier_ev": 2.522, "percent_with_a_gap": 100.0}, "partly_crystallised": false, "strongest_bragg_peak_of_the_cations": 0.289, "closest_pair_across_without_hydrogen": {"atoms": "Se–O", "angstrom": 2.9}, "hydrogens_on_no_anion": 0, "quench_ps": 13.8, "structure_from_learned_potential": {"lattice_angstrom": [[11.46, 0.0, 0.0], [-5.73, 9.924, 0.0], [0.0, 0.0, 23.193]], "sites_fractional": [["Mo", 0.1738, 0.6797, 0.0673], ["Se", 0.8418, 0.3466, 0.9955], ["Se", 0.8399, 0.3465, 0.1387], ["Mo", 0.341, 0.0139, 0.0662], ["Se", 0.0075, 0.6796, 0.9955], ["Se", 0.0058, 0.6792, 0.1375], ["Mo", 0.174, 0.1813, 0.067], ["Se", 0.8395, 0.847, 0.9961], ["Se", 0.8407, 0.8465, 0.1389], ["Mo", 0.3404, 0.5128, 0.0681], ["Se", 0.0059, 0.1795, 0.9965], ["Se", 0.0073, 0.1802, 0.1389], ["Mo", 0.5068, 0.8462, 0.0683], ["Se", 0.1742, 0.5132, 0.9963], ["Se", 0.1737, 0.5137, 0.1392], ["Mo", 0.5069, 0.3466, 0.0667], ["Se", 0.1731, 0.0136, 0.9952], ["Se", 0.1739, 0.0143, 0.1366], ["Mo", 0.6734, 0.68, 0.0677], ["Se", 0.3402, 0.3476, 0.9956], ["Se", 0.341, 0.3459, 0.139], ["Mo", 0.84, 0.0132, 0.0678], ["Se", 0.5059, 0.6799, 0.9972], ["Se", 0.5072, 0.6797, 0.1396], ["Mo", 0.6747, 0.1804, 0.0667], ["Se", 0.341, 0.8457, 0.9957], ["Se", 0.3399, 0.8484, 0.1383], ["Mo", 0.8403, 0.5123, 0.0669], ["Se", 0.508, 0.1804, 0.9948], ["Se", 0.5081, 0.1806, 0.1366], ["Mo", 0.0061, 0.8462, 0.0666], ["Se", 0.6743, 0.5132, 0.9961], ["Se", 0.6731, 0.5126, 0.1385], ["Mo", 0.0071, 0.3468, 0.0677], ["Se", 0.6726, 0.0115, 0.997], ["Se", 0.6738, 0.0143, 0.1391], ["O", 0.754, 0.9738, 0.3242], ["Hf", 0.2749, 0.9107, 0.775], ["O", 0.6602, 0.2889, 0.6264], ["O", 0.625, 0.0475, 0.5878], ["O", 0.6084, 0.4942, 0.614], ["O", 0.32, 0.1011, 0.7529], ["O", 0.9488, 0.9584, 0.6546], ["O", 0.1052, 0.2975, 0.8611], ["O", 0.1577, 0.343, 0.4292], ["O", 0.5375, 0.7244, 0.7869], ["Hf", 0.9453, 0.1264, 0.589], ["O", 0.9074, 0.3778, 0.4351], ["Hf", 0.6303, 0.6197, 0.8056], ["O", 0.6694, 0.4479, 0.7208], ["Hf", 0.5068, 0.2888, 0.5825], ["O", 0.1198, 0.2171, 0.6373], ["O", 0.7752, 0.572, 0.496], ["O", 0.3402, 0.5022, 0.3197], ["O", 0.4602, 0.3712, 0.5137], ["Hf", 0.5372, 0.6333, 0.6124], ["O", 0.9433, 0.2285, 0.3577], ["O", 0.1209, 0.5043, 0.3359], ["O", 0.5042, 0.9135, 0.4974], ["Hf", 0.224, 0.0002, 0.5312], ["Hf", 0.4277, 0.9056, 0.5849], ["O", 0.3663, 0.081, 0.2454], ["O", 0.8769, 0.4144, 0.6962], ["O", 0.4327, 0.735, 0.5807], ["Hf", 0.6822, 0.7756, 0.3558], ["O", 0.8135, 0.7941, 0.7661], ["Hf", 0.8406, 0.7857, 0.5149], ["O", 0.2836, 0.7032, 0.4298], ["O", 0.4496, 0.9634, 0.8126], ["O", 0.9219, 0.6558, 0.6985], ["O", 0.9771, 0.652, 0.3892], ["O", 0.8792, 0.9666, 0.5388], ["O", 0.5091, 0.7546, 0.3897], ["O", 0.7877, 0.5746, 0.8188], ["O", 0.74, 0.7405, 0.4321], ["O", 0.1298, 0.4311, 0.738], ["O", 0.1245, 0.8334, 0.8288], ["O", 0.6762, 0.2799, 0.8498], ["Hf", 0.2747, 0.3836, 0.5098], ["O", 0.2459, 0.817, 0.5353], ["Hf", 0.3514, 0.9356, 0.295], ["O", 0.5922, 0.4474, 0.3921], ["O", 0.4223, 0.085, 0.5553], ["Hf", 0.7137, 0.1229, 0.3485], ["O", 0.6486, 0.6768, 0.8857], ["Hf", 0.9339, 0.4626, 0.3543], ["O", 0.8568, 0.7088, 0.5943], ["O", 0.4069, 0.5996, 0.6846], ["Hf", 0.0787, 0.5704, 0.7059], ["O", 0.7378, 0.1022, 0.4313], ["O", 0.3839, 0.785, 0.2792], ["O", 0.2255, 0.1642, 0.4994], ["O", 0.6522, 0.2891, 0.5073], ["Hf", 0.4659, 0.2945, 0.7362], ["Hf", 0.4271, 0.709, 0.4843], ["O", 0.0036, 0.0764, 0.4169], ["O", 0.098, 0.8963, 0.7238], ["O", 0.5426, 0.3404, 0.2705], ["Hf", 0.1606, 0.3426, 0.3423], ["O", 0.6029, 0.6245, 0.3052], ["O", 0.0736, 0.2664, 0.5292], ["Hf", 0.6608, 0.1254, 0.6705], ["Hf", 0.1517, 0.7703, 0.4422], ["O", 0.2728, 0.2969, 0.7285], ["Hf", 0.4847, 0.4326, 0.3254], ["O", 0.992, 0.5657, 0.7846], ["Hf", 0.7807, 0.4986, 0.6455], ["O", 0.7279, 0.0169, 0.8628], ["Hf", 0.1325, 0.6077, 0.5667], ["O", 0.3057, 0.2735, 0.3639], ["O", 0.4682, 0.9464, 0.6712], ["O", 0.1106, 0.9815, 0.3478], ["O", 0.5194, 0.043, 0.3391], ["O", 0.2104, 0.8098, 0.3531], ["O", 0.393, 0.2382, 0.652], ["O", 0.832, 0.1157, 0.6588], ["O", 0.354, 0.4528, 0.5927], ["O", 0.8421, 0.1994, 0.5296], ["Hf", 0.1639, 0.1037, 0.6948], ["O", 0.9236, 0.5842, 0.2854], ["Hf", 0.3286, 0.6684, 0.3463], ["O", 0.1748, 0.9968, 0.6149], ["Hf", 0.6474, 0.1122, 0.5056], ["Hf", 0.5912, 0.5285, 0.4656], ["Hf", 0.473, 0.7831, 0.7233], ["O", 0.8733, 0.8332, 0.3147], ["O", 0.2649, 0.9853, 0.4427], ["O", 0.0931, 0.1897, 0.286], ["Hf", 0.2017, 0.112, 0.4134], ["O", 0.1328, 0.4919, 0.634], ["Hf", 0.96, 0.0402, 0.3311], ["O", 0.2488, 0.5521, 0.5197], ["Hf", 0.7917, 0.4089, 0.7767], ["Hf", 0.6454, 0.0934, 0.8126], ["O", 0.8505, 0.2567, 0.7917], ["Hf", 0.2433, 0.4126, 0.6679], ["Hf", 0.8125, 0.9395, 0.7141], ["O", 0.042, 0.603, 0.4915], ["O", 0.6644, 0.9915, 0.7408], ["O", 0.2707, 0.7414, 0.7379], ["O", 0.4971, 0.4248, 0.7986], ["Hf", 0.0272, 0.2668, 0.786], ["Hf", 0.9559, 0.2239, 0.4531], ["O", 0.1466, 0.8446, 0.251], ["O", 0.4177, 0.5349, 0.454], ["O", 0.0028, 0.0957, 0.7502], ["O", 0.1325, 0.7192, 0.6363], ["Hf", 0.9555, 0.7309, 0.7837], ["O", 0.9156, 0.4908, 0.583], ["O", 0.7704, 0.3092, 0.3216], ["O", 0.6141, 0.6867, 0.5302], ["Hf", 0.8459, 0.449, 0.5033], ["O", 0.6109, 0.2053, 0.7417], ["O", 0.6438, 0.7969, 0.6681], ["O", 0.0376, 0.8484, 0.4962], ["Hf", 0.0196, 0.8167, 0.6429], ["Hf", 0.0189, 0.7821, 0.3199], ["H", 0.6202, 0.332, 0.2813], ["H", 0.9076, 0.5582, 0.2454], ["H", 0.43, 0.177, 0.2511], ["H", 0.1542, 0.914, 0.2248], ["H", 0.6114, 0.2958, 0.8694], ["H", 0.694, 0.6473, 0.9116], ["H", 0.7002, 0.9258, 0.874], ["H", 0.0848, 0.2627, 0.8998]]}, "structure_after_r2scan": {"lattice_angstrom": [[11.46, 0.0, 0.0], [-5.73, 9.924, 0.0], [0.0, 0.0, 23.193]], "sites_fractional": [["Mo", 0.1617, 0.7111, 0.0708], ["Se", 0.8292, 0.3775, 0.999], ["Se", 0.8283, 0.3778, 0.1431], ["Mo", 0.3286, 0.0442, 0.0701], ["Se", 0.9948, 0.7109, 0.9988], ["Se", 0.993, 0.7094, 0.1414], ["Mo", 0.1623, 0.2118, 0.0715], ["Se", 0.8278, 0.8785, 0.9993], ["Se", 0.8288, 0.8779, 0.1432], ["Mo", 0.3289, 0.545, 0.0717], ["Se", 0.995, 0.2114, 0.0004], ["Se", 0.9952, 0.2118, 0.1431], ["Mo", 0.4955, 0.8777, 0.0713], ["Se", 0.1625, 0.5445, 0.9995], ["Se", 0.1622, 0.5456, 0.1434], ["Mo", 0.4941, 0.3775, 0.0708], ["Se", 0.1612, 0.0451, 0.999], ["Se", 0.1623, 0.0443, 0.1419], ["Mo", 0.6618, 0.7117, 0.0713], ["Se", 0.3277, 0.3786, 0.9994], ["Se", 0.3291, 0.3781, 0.1436], ["Mo", 0.8281, 0.0444, 0.0715], ["Se", 0.495, 0.7112, 0.9995], ["Se", 0.4959, 0.7116, 0.1434], ["Mo", 0.6625, 0.2116, 0.0708], ["Se", 0.3291, 0.877, 0.9988], ["Se", 0.3291, 0.8784, 0.1418], ["Mo", 0.8283, 0.5433, 0.0706], ["Se", 0.4957, 0.2115, 0.9986], ["Se", 0.4952, 0.2114, 0.1409], ["Mo", 0.9943, 0.8777, 0.0706], ["Se", 0.6617, 0.5434, 0.0007], ["Se", 0.6614, 0.5439, 0.1427], ["Mo", 0.9956, 0.3788, 0.0714], ["Se", 0.6616, 0.0444, 0.9998], ["Se", 0.6615, 0.0451, 0.1434], ["O", 0.7592, 0.9665, 0.3235], ["Hf", 0.2755, 0.8975, 0.7705], ["O", 0.6598, 0.2797, 0.6252], ["O", 0.6277, 0.0426, 0.5871], ["O", 0.61, 0.4856, 0.612], ["O", 0.3211, 0.0898, 0.7524], ["O", 0.9545, 0.9497, 0.6531], ["O", 0.1043, 0.2788, 0.86], ["O", 0.1614, 0.3382, 0.428], ["O", 0.5445, 0.7177, 0.7847], ["Hf", 0.9504, 0.1196, 0.587], ["O", 0.9127, 0.373, 0.4344], ["Hf", 0.6342, 0.6114, 0.8049], ["O", 0.6688, 0.4368, 0.7198], ["Hf", 0.5063, 0.2802, 0.5826], ["O", 0.1253, 0.2086, 0.6352], ["O", 0.7787, 0.5657, 0.4954], ["O", 0.3463, 0.494, 0.3197], ["O", 0.4598, 0.3601, 0.5126], ["Hf", 0.5381, 0.6273, 0.6116], ["O", 0.9478, 0.2277, 0.3559], ["O", 0.1278, 0.4979, 0.3341], ["O", 0.5094, 0.9069, 0.4967], ["Hf", 0.226, 0.9912, 0.5297], ["Hf", 0.4317, 0.899, 0.584], ["O", 0.3719, 0.0802, 0.2487], ["O", 0.8728, 0.3978, 0.6946], ["O", 0.4354, 0.728, 0.5793], ["Hf", 0.6878, 0.7684, 0.355], ["O", 0.8168, 0.7818, 0.7632], ["Hf", 0.8438, 0.7778, 0.513], ["O", 0.2877, 0.6946, 0.428], ["O", 0.455, 0.9335, 0.7992], ["O", 0.9254, 0.643, 0.6966], ["O", 0.9839, 0.6419, 0.3875], ["O", 0.8865, 0.96, 0.5372], ["O", 0.5145, 0.7475, 0.3889], ["O", 0.7888, 0.5624, 0.8173], ["O", 0.744, 0.7327, 0.4311], ["O", 0.13, 0.42, 0.7359], ["O", 0.1298, 0.819, 0.8259], ["O", 0.6659, 0.2624, 0.8452], ["Hf", 0.2775, 0.3765, 0.5081], ["O", 0.2508, 0.8099, 0.5336], ["Hf", 0.356, 0.9269, 0.2932], ["O", 0.5937, 0.4351, 0.3932], ["O", 0.4248, 0.0785, 0.5537], ["Hf", 0.7183, 0.1158, 0.3464], ["O", 0.6529, 0.6771, 0.8838], ["Hf", 0.9395, 0.452, 0.3526], ["O", 0.8567, 0.7023, 0.5934], ["O", 0.4077, 0.5939, 0.6835], ["Hf", 0.0788, 0.5578, 0.7034], ["O", 0.7406, 0.0994, 0.4294], ["O", 0.388, 0.7753, 0.2774], ["O", 0.2244, 0.1537, 0.4983], ["O", 0.6578, 0.2843, 0.5065], ["Hf", 0.4654, 0.2846, 0.7375], ["Hf", 0.4326, 0.7027, 0.4825], ["O", 0.0073, 0.0722, 0.4138], ["O", 0.1013, 0.884, 0.7217], ["O", 0.5543, 0.3355, 0.272], ["Hf", 0.165, 0.3357, 0.3408], ["O", 0.6074, 0.6148, 0.3064], ["O", 0.0772, 0.2625, 0.5278], ["Hf", 0.6681, 0.1206, 0.6692], ["Hf", 0.1573, 0.762, 0.4402], ["O", 0.2734, 0.2875, 0.7279], ["Hf", 0.4894, 0.4226, 0.3262], ["O", 0.9909, 0.551, 0.7825], ["Hf", 0.78, 0.4875, 0.6443], ["O", 0.7089, 0.9941, 0.8665], ["Hf", 0.1377, 0.6003, 0.5652], ["O", 0.3081, 0.2636, 0.3633], ["O", 0.4727, 0.9398, 0.6704], ["O", 0.1113, 0.9716, 0.3472], ["O", 0.5236, 0.0318, 0.3378], ["O", 0.2155, 0.8052, 0.3515], ["O", 0.3933, 0.2282, 0.6525], ["O", 0.8371, 0.1076, 0.6563], ["O", 0.3568, 0.445, 0.5916], ["O", 0.8438, 0.1863, 0.5284], ["Hf", 0.1672, 0.0943, 0.6925], ["O", 0.9321, 0.5753, 0.2835], ["Hf", 0.3346, 0.6597, 0.3446], ["O", 0.1788, 0.9855, 0.6135], ["Hf", 0.6504, 0.1062, 0.5045], ["Hf", 0.5924, 0.5179, 0.4661], ["Hf", 0.4754, 0.7803, 0.7248], ["O", 0.8767, 0.8225, 0.3135], ["O", 0.2676, 0.9764, 0.4415], ["O", 0.0969, 0.182, 0.2845], ["Hf", 0.2039, 0.102, 0.4122], ["O", 0.1342, 0.481, 0.6319], ["Hf", 0.9643, 0.0306, 0.3285], ["O", 0.255, 0.5465, 0.5181], ["Hf", 0.7904, 0.3948, 0.7751], ["Hf", 0.6478, 0.0782, 0.8106], ["O", 0.8534, 0.2399, 0.7894], ["Hf", 0.2469, 0.4054, 0.6668], ["Hf", 0.8157, 0.9278, 0.7117], ["O", 0.047, 0.5965, 0.4909], ["O", 0.6742, 0.985, 0.7389], ["O", 0.2652, 0.7257, 0.7339], ["O", 0.4967, 0.4188, 0.7977], ["Hf", 0.0322, 0.2554, 0.7841], ["Hf", 0.9595, 0.2181, 0.4515], ["O", 0.1508, 0.8456, 0.2498], ["O", 0.4221, 0.5273, 0.4522], ["O", 0.0052, 0.0846, 0.7483], ["O", 0.135, 0.7102, 0.6341], ["Hf", 0.9577, 0.7172, 0.7822], ["O", 0.9173, 0.483, 0.5823], ["O", 0.7715, 0.3024, 0.3206], ["O", 0.6151, 0.6787, 0.529], ["Hf", 0.8504, 0.4445, 0.5022], ["O", 0.6143, 0.1955, 0.7412], ["O", 0.6467, 0.7897, 0.6664], ["O", 0.0405, 0.8389, 0.4951], ["Hf", 0.0212, 0.806, 0.6411], ["Hf", 0.0222, 0.7721, 0.3182], ["H", 0.6318, 0.3278, 0.2846], ["H", 0.9033, 0.5425, 0.2449], ["H", 0.4413, 0.1747, 0.2547], ["H", 0.1646, 0.9262, 0.23], ["H", 0.681, 0.2945, 0.8844], ["H", 0.6837, 0.6382, 0.9127], ["H", 0.6874, 0.9034, 0.8761], ["H", 0.0827, 0.2651, 0.9004]]}, "definitions": "The barrier for holes is the channel's valence edge less the insulator's, and that for electrons is the insulator's conduction edge less the channel's. By our own rule, the glass's valence edge passes over one filled level for every 20 anions, which in oxides usually puts it 0.2 to 0.7 eV under the highest, and with nitrogen can put it further. Its conduction edge passes over up to as many empty levels that are spread over fewer than ten atoms.", "run_times": ["r²SCAN and HSE06 on the channel in our DFT code, 2 runs (3 to 12 atoms): 10 to 58 s each on 16 vCPUs (AMD EPYC).", "melt, quench and vibrations of the glass with PET-MAD, 6 runs (99 atoms): 858 to 1,550 s each on 4 vCPUs (AMD EPYC, Intel Xeon).", "r²SCAN relaxation of the glass in our DFT code, 6 runs (99 atoms): 121 to 575 s each on 16 vCPUs (AMD EPYC, Intel Xeon).", "levels of the glass in our DFT code, once with HSE06 and twice with dielectric-dependent PBE0, 6 runs (99 atoms): 457 to 883 s each on 16 vCPUs (AMD EPYC, Intel Xeon).", "melt and quench of the film with PET-MAD, 16 runs (129 atoms): 1,407 to 2,046 s each on 4 vCPUs (AMD EPYC, Intel Xeon).", "relaxation of the sheet on the film with PET-MAD and D3, 16 runs (165 atoms): 597 to 823 s each on 4 vCPUs (AMD EPYC).", "r²SCAN+rVV10 relaxation of the stack in our DFT code, 16 runs (165 atoms): 107 to 408 s each on 16 vCPUs (AMD EPYC, Intel Xeon)."]}